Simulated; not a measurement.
{"formula": "ZrNbAs", "space_group": "I4/mmm", "property": "optical response and colour of a metal", "method": {"name": "r²SCAN", "program": "dft", "known_error": "In our tests on 21 metals, its reflectance near 633 nm missed the measured one by 4 percentage points in the median, but by 19 to 28 in copper, TiN and AuAl₂, and in an earlier test by 38 in VN."}, "notes": ["The spectrum is that of independent particles, without local fields or spin–orbit coupling. The free electrons' damping isn't calculated, but taken as 0.1 eV. The transitions between bands are smeared by 0.1 eV, and their lifetimes, which would smooth peaks and dips, are left out.", "A reflectance is a flat surface's at normal incidence, and the colour is that of its mirror reflection in daylight. They and ε are means over polarisations. The film is free-standing and has that mean ε, and the sunlight is AM1.5G. The sphere is far smaller than the wavelength, and a value for a range is a mean over photon energy.", "The lowest plasmon is taken as the first energy at which ε₁ rises through zero with an ε₂ under 2, or under 5 if that zero is sharp. The strongest peak of energy loss can lie far higher. Over 8 eV ε₁ often grazes zero, so the plasmon can be many eV wide, and another zero could have counted. Its energy hasn't been tested against measurement."], "caution": "The crystal's structure or ground state is in some doubt; see the notes after the results.", "structure": {"cell": {"a": 3.9, "c": 14.547}, "sites": [["Zr", "4e", 0, 0, 0.1733], ["Nb", "4c", 0, 0.5, 0], ["As", "4e", 0, 0, 0.3633]], "relaxed_in": "r²SCAN", "starting_structure": "a calculated one from the Open Quantum Materials Database"}, "values": {"unscreened_plasma_energy_of_free_electrons_eV": 4.32, "least_unscreened_plasma_energy_over_polarisations_eV": 3.75, "polarisation_of_plasmon_and_onset": "across c", "lowest_plasmon_eV": 19.49, "interband_onset_eV": null, "reflectance_percent": {"450 nm": 54, "550 nm": 56, "633 nm": 56, "650 nm": 58}, "permittivity_at_633_nm": {"ε1": -0.51, "ε2": 23}, "interband_ε2": {"0.5 eV": 45, "0.75 eV": 37, "1 eV": 37, "1.25 eV": 28, "1.5 eV": 27, "2 eV": 22, "3 eV": 16, "5 eV": 10}, "plasmonic_quality_−ε1/ε2_at_633_nm": 0.02, "colour_CIELAB": {"L*": 79, "a*": 0, "b*": 1, "C*": 1}, "sunlight_absorbed_by_an_opaque_piece_percent": 41, "daylight_through_a_10_nm_film_percent": 20, "width_of_hyperbolic_range_eV": 0.0, "absorption_of_a_small_sphere_in_water_um2_per_um3": {"400 to 700 nm": 13, "700 to 1350 nm": 4.6}, "mean_interband_ε2_from_800_to_2500_nm": 34}, "ground_state": {"method": "r²SCAN", "program": "dft", "energy_above_hull_meV_per_atom": 36, "magnetic_order": "none"}, "notes_on_the_results": {"notes": ["The free electrons' plasma energy is 4.32 eV (4.6 across c and 3.7 along c). The plasmon is given for light polarised across c, where the crystal conducts best. That polarisation's ε₁ first rises through zero at 1.29 eV, but with an ε₂ of 28 that is too damped to count as a plasmon. The lowest zero that is sharp, or has little loss, is the plasmon at 19.49 eV.", "Up to 8 eV, the mean ε₂ of the transitions between bands has a local peak of 13 at 6.1 eV. For light polarised across c, the ε₂ of the transitions between bands is already over 1 at 0.3 eV, the lowest energy that is looked at, so no onset is given. A clear window, in which it stays under 1 just above the plasmon, is looked for only where the plasmon lies under 5 eV.", "At 633 nm, by axis, ε is −0.90 + 22i across c and 0.25 + 26i along c.", "Between 0.5 and 5 eV, a small sphere of it in water absorbs with its most prominent peak at 3.56 eV, where its cross-section for each volume is 39 μm² per μm³ and ε is −0.34 + 8.5i for the polarisation that absorbs most. The sphere's plasmon needs ε₁ near −3.5 and a small ε₂.", "From 5.31 eV to 6.02 eV, ε₁ is negative for one polarisation and positive for another, and that is the widest of several such stretches. But to count as hyperbolic it has to be larger in size than ε₂ in both, and no such range is 0.05 eV wide. Within that stretch it comes nearest at 5.72 eV, where ε is 1.2 + 12i across c and −1.1 + 11i along c.", "The remaining notes are on the crystal's structure and ground state.", "The crystal lies 36 meV per atom above another structure of this formula, one built by analogy with a form of ZrNbP, in space group Pnma."]}, "run_times": {"this_property": ["r²SCAN single point with independent-particle optics (6 atoms, 512 k-points, 95 bands, k·p interpolation between the k-points): 67 s on 4 vCPUs (Intel Xeon)."]}}